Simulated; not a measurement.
{"step": "Co(CO)4* → Co(CO)3* + CO*", "covered_by": "N(CH3)2*, 3 in the cell, or 2.6 a nm²", "face": "CoSi(100)", "about": "Part of a network of reactions for the thermal atomic layer deposition of CoSi on itself. The slab was cut from the crystal at rev-vdW-DF2's lattice (a = 4.419 Å), and is 7.5 Å thick, with its lowest 50% of atoms held and Co and Si outermost. In rev-vdW-DF2 it had the lowest surface energy, by only 1 to 3%, of 29 endings of 6 low-index faces that aren't polar, each in its smallest cell, at chemical potentials midway between those of the film's equilibria with its two neighbouring solids. In rev-vdW-DF2's tests of this slab with Cl, CO and an adatom, a finer k-mesh than the energies' moved an energy of adsorption by up to 0.008 eV (0.5%), a wider cell (where the site was the same) by 0.005 eV (0.3%), and more held layers by 0.01 eV (0.7%), where the percentages are of those energies' mean size. The clean slab has no moment in rev-vdW-DF2, but r²SCAN+rVV10 has a magnetic state that is 20 meV an atom lower, which isn't used.", "method": "Plane-wave PAW DFT in our DFT code. rev-vdW-DF2 made the structures and vibrations, from starts that learned potentials proposed, and r²SCAN+rVV10, optB88-vdW and RPBE are single points on those structures. optB88-vdW is close kin to rev-vdW-DF2, so their agreement shows little. RPBE has no dispersion, so it binds large fragments too weakly, to the slab and to each other. A star marks what is adsorbed. Energies are electronic, with no zero-point energy unless they say so. PET-MAD ran with D3 dispersion. The slab is Co48Si48, with its lowest 48 atoms held, in a cell of 1.17 nm² by 25 Å, with a dipole correction. Its k-mesh is 2×2 shifted for structures and 3×3 for energies, which are extrapolated from a Gaussian smearing of 0.2 eV. Each energy had a search for lower electronic states. rev-vdW-DF2's also tested for a magnet, and the other methods have spin only where it found one. In a bond or a structure the slab's atoms are marked (s) and the layer's (l), and z is from the slab's highest atom under the layer alone. Atoms count as bonded within 1.22 times the sum of their covalent radii plus 0.1 Å, and hollows of different stacking aren't told apart. Wavenumbers are with the slab held still, so by the reduced mass the stretch of a bond to one of its atoms is too low, by up to about half where that atom is much the lighter. The layer is held still too, so the stretch of a heavy atom's bond to one of its light atoms can be several times too low. The layer's copies are spectators, and whatever the equation names is added to them. Every structure has that same count, which stay whole on the slab but are arranged anew, and its energy is taken against the layer alone, as its own search arranged it, which needn't be the lowest way. What is added can squeeze the spectators into the rest of a small cell, which can cost more than on a wide face at this coverage. Only a metal atom that is added, bare or in a complex, may bond to spectators, and not if one of its ligands is their like. Any other bond to one counts as another species, and so as another step. Whether such a layer would form, or last at a process's temperature, isn't tested here. Each reactant and product is at its lowest found, in a cell of its own with the whole layer. But Co(CO)4* was sought by landing the free molecule, so a lower form may lie behind a barrier. A path may pass through such a form, and the values still count from the given one.", "the_layer_alone_in_rev-vdW-DF2": {"copies_by_their_bonds": {"N to 1 Co and 1 Si": 3}}, "search": "The learned potential PET-MAD began 18 scans and 40 guesses with the bonds half made, tried tops in 80 further arrangements of the spectators, and refined the lowest. DFT tried 1 of its lowest paths, and a lower one may exist. Moves between sites, of the spectators too, are taken to be faster than the step.", "known_errors": ["Against 15 barriers of small molecules on Ru, Rh, Ir and NiAl, derived from measurements (three are those of functionals that match molecular beams, one of them RPBE), the mean absolute error was 0.41 eV (46% of the mean size) in rev-vdW-DF2, 0.50 (55%) in r²SCAN+rVV10, 0.35 (39%) in optB88-vdW and 0.16 (18%) in RPBE. On average rev-vdW-DF2 put the 7 from the gas 0.56 eV (77%) too low, the 5 splittings on the surface 0.29 eV (31%) too low and the 3 recombinations 0.28 eV (22%) too high. In rev-vdW-DF2, 29 differences between them of over 0.2 eV (0.87 on average) were 58% off, and 86% had the right sign. So rev-vdW-DF2 missed our pass mark (0.2 eV and 25%, with differences under 50% off and 85% right in sign). RPBE met it. Trends between faces are barely tested. No measured case had a halogen, a precursor or a large ligand, or was on Mo or a silicide.", "In all 26 whole reactions that were checked against tabulated enthalpies (of metal halides, carbonyls and RuO₄), all four methods put the way from the gaseous precursor to the film too far uphill, by a mean 1.6 to 1.9 eV a molecule (47% to 57% of the mean size). Their spread doesn't show this error, and how it's shared among the steps is unknown.", "That check is of clean faces. Among spectators only two values were checked, water's binding among O on Ru and CO's barrier to burning among O on Rh (with 0.44 of a layer, against the measured 0.5), and the mean absolute error was 0.18 eV (20% of the mean size) in rev-vdW-DF2, 0.33 (37%) in r²SCAN+rVV10, 0.18 (21%) in optB88-vdW and 0.27 (30%) in RPBE. These are too few for a pass.", "A lower arrangement may exist. A fragment that is no step's reactant has seldom had such a start.", "Of 161 random states and tops on covered faces, a search twice as long from another seed found one lower by over 0.1 eV for 29 (18%), by 1.12 eV at most, and only a higher one for 25. It found one for 1 of the 2 that had none.", "In 14 random cases with no spin in the narrower cells, VASP's r²SCAN+rVV10 gave the saddles' heights over their two ends within 0.008 eV of this program's on average (1.0% of their mean size), and 0.04 eV at worst."], "outcome": "The top is a saddle that was converged on DFT's forces, with a negative curvature along its mode. DFT relaxations from its two sides gave the structures before and after it. Those could stop at 0.05 eV/Å, so either may be a shelf and no true minimum. The saddle's mode hardly changes the reacting Co–C distance, so it's mainly another motion, such as a turn, a slide or an approach to the slab.", "top_above_the_reactants_eV": {"covered": {"r²SCAN+rVV10": 0.4, "optB88-vdW": 0.56, "RPBE": 0.77}}, "top_above_the_free_molecule_eV": {"covered": {"r²SCAN+rVV10": -2.46, "RPBE": -0.26, "signs": "agree"}, "clean": {"rev-vdW-DF2": -2.81, "r²SCAN+rVV10": -3.01, "optB88-vdW": -2.76, "RPBE": -1.41}}, "rise_of_the_top_from_the_clean_face_eV": {"r²SCAN+rVV10": 0.56, "optB88-vdW": 0.47, "RPBE": 1.15, "signs": "agree"}, "entrance": "PET-MAD pressed the molecule through the layer onto the slab and lifted it off in several ways, and DFT relaxed only the highest point of the lowest one or two, with the height of its centre held and springs that keep its bonds from stretching far, which can raise it. A point whose layer then moved by over 0.8 Å is passed over, so the easiest way in may be lower. It lay 4.0 Å from the slab, and at -0.73 eV against the free molecule in rev-vdW-DF2. So no clear barrier over the gas was seen, but the potential may hide one further in.", "rates": {"about": "By transition-state theory, at kT/h over the highest in free energy of the top and the two sides, with no tunnelling, diffusion or count of equivalent paths. Where two fragments meet, a constant is per site, and is to be multiplied by both coverages. The adsorbate's atoms vibrate harmonically on a rigid slab, with imaginary modes and those under 50 cm⁻¹ raised to that, which understates the entropy of what is loosely bound. They leave out the layer's own vibrations and the entropy of its arrangements. The products apart have no energy here, so no rise to them is counted.", "°C": [200, 300, 400], "forward": {"rev-vdW-DF2_zero_point_change_to_the_top_eV": -0.03, "rev-vdW-DF2_prefactor_over_the_top_at_300_°C_per_s": "1.9e+12", "log10_rate_constant_per_s": {"rev-vdW-DF2": [7.6, 8.5, 9.0], "r²SCAN+rVV10": [8.3, 9.0, 9.5], "optB88-vdW": [6.6, 7.6, 8.3], "RPBE": [4.4, 5.8, 6.8], "range": [3.9, 3.2, 2.7], "range_without_RPBE": [1.7, 1.4, 1.2]}}, "from_the_gas": {"about": "Of an ideal gas that is trapped at every collision, and then either leaves or takes this step, on 15 sites a nm². It assumes a free way to where the path begins, which may be a ready hole in the layer, so the real chance may be orders of magnitude lower.", "collisions_per_site_and_s_at_10_Pa": [6200.0, 5600.0, 5200.0], "log10_chance_per_collision_if_the_way_in_is_free": {"rev-vdW-DF2": [0.0, 0.0, 0.0], "r²SCAN+rVV10": [0.0, 0.0, 0.0], "optB88-vdW": [0.0, 0.0, 0.0], "RPBE": [-4.8, -5.1, -5.3], "range": [4.8, 5.1, 5.3], "range_without_RPBE": [0.0, 0.0, 0.0]}}}, "in_rev-vdW-DF2": {"apart": {"Co(CO)4*": "Co to 1 Co and 1 Si; C to 1 Co"}, "along_the_path": {"before": {"eV_against_the_top_on_the_structures_mesh": -0.14, "parting_Co1–C8_Å": 1.87, "bonded": "Co to 1 Co and 1 Si; C to 1 Co (×2); O to 1 Co"}, "top": {"eV_against_the_top_on_the_structures_mesh": 0.0, "parting_Co1–C8_Å": 1.82, "bonded": "Co to 1 Co and 2 Si; C to 1 Co (×2)"}, "after": {"eV_against_the_top_on_the_structures_mesh": -1.51, "parting_Co1–C8_Å": 3.6, "bonded": "Co to 1 Co and 2 Si; C to 1 Co (×2)"}}, "at_the_top": {"bonds_to_the_slab_Å": {"Co1–Si(s)": [2.47, 2.76], "Co1–Co(s)": [2.58], "C6–Co(s)": [1.76], "C8–Co(s)": [2.07]}, "own_bonds_Å": {"Co1–C2": 1.76, "C2–O3": 1.16, "Co1–C4": 1.77, "C4–O5": 1.16, "C6–O7": 1.17, "Co1–C8": 1.82, "C8–O9": 1.2}, "bader_charge_e": -0.86, "bader_charges_e": {"Co1": 0.45, "C2": 0.85, "O3": -1.13, "C4": 0.92, "O5": -1.12, "C6": 0.78, "O7": -1.14, "C8": 0.65, "O9": -1.12}, "work_function_eV": {"the_layer_alone": 3.65, "with_it": 4.43}, "wavenumbers_cm-1": "91i 55 66 73 90 98 136 140 144 157 181 319 340 350 386 433 461 462 471 504 513 532 557 1668 1861 1934 1980", "to_the_nearest_spectators_Å": ["C6–H(l) 2.36", "O9–H(l) 2.47", "Co1–H(l) 2.79"]}}, "notes": ["The clean face's top is no saddle."], "doubts": ["Some of these results are doubtful; see the notes after them."], "notes_on_the_results": {"doubts": ["Co(CO)4* has a moment, but r²SCAN+rVV10 would make the whole slab a magnet. So that method ran without spin, and its energy includes rev-vdW-DF2's change with spin, of -0.00 eV.", "In rev-vdW-DF2 2 of 6 starts of Co(CO)4* didn't stay as they were. The lowest of those became Co(CO)3* + CO*, 1.34 eV below the given state, which may be short-lived.", "On PET-MAD 12 of 56 starts of Co(CO)4* broke up, so it may split where it reaches the slab, as most of those starts put it in a ready hole in the layer. Its state is only the lowest that stayed whole."]}, "run_times": ["a search for a fragment's layers with the learned potential PET-MAD (168 atoms): 3,840 s on 16 vCPUs (AMD EPYC).", "anneals by molecular dynamics, and relaxations with a learned potential, and not DFT (123 atoms): 62 s on one shared H100.", "relaxations with a learned potential, and not DFT (123 atoms): 1 s on one shared H100.", "rev-vdW-DF2 relaxation of a slab in our DFT code, 5 runs (123 atoms): 86 to 305 s each on 16 vCPUs (AMD EPYC, Intel Xeon).", "rev-vdW-DF2 single point on a slab in our DFT code, with a search for lower electronic states, 3 runs (123 to 132 atoms): 58 to 1,224 s each on 16 vCPUs (AMD EPYC, Intel Xeon).", "a search for a fragment's poses with the learned potential PET-MAD (105 atoms): 2,610 s on 16 vCPUs (AMD EPYC).", "a search for a step's saddles with the learned potential PET-MAD, 2 runs (105 to 132 atoms): 3,470 to 4,887 s each on 16 vCPUs (AMD EPYC, Intel Xeon).", "a search for a fragment's poses among spectators with the learned potential PET-MAD (132 atoms): 1,576 s on 16 vCPUs (AMD EPYC).", "rev-vdW-DF2 search for a saddle and its ends in our DFT code, with the learned potential PET-MAD choosing the steps, 3 runs (132 atoms): 627 to 2,772 s each on 16 vCPUs (AMD EPYC, Intel Xeon).", "r²SCAN+rVV10 single point on a slab in our DFT code, with a search for lower electronic states, 2 runs (123 to 132 atoms): 179 to 232 s each on 16 vCPUs (AMD EPYC, Intel Xeon).", "optB88-vdW single point on a slab in our DFT code, with a search for lower electronic states, 2 runs (123 to 132 atoms): 177 to 212 s each on 16 vCPUs (Intel Xeon).", "RPBE single point on a slab in our DFT code, with a search for lower electronic states, 2 runs (123 to 132 atoms): 56 to 61 s each on 16 vCPUs (AMD EPYC).", "rev-vdW-DF2 force constants of an adsorbate by finite differences in our DFT code, 2 runs (132 atoms): 987 to 1,811 s each on 16 vCPUs (Intel Xeon)."]}